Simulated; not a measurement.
{"material": "amorphous Sc₀.₈Si₀.₂O₁.₆ on Ge", "family": "amorphous insulators on silicon, germanium and other cubic channels", "design": {"channel": "Ge", "host": "Sc", "guest": "Si", "share": 0.2, "nitrogen": 0}, "what": "band alignment of amorphous Sc₀.₈Si₀.₂O₁.₆ and Ge(001), as the mean of 10 stacks", "method": "A stack is periodic, with two abrupt interfaces on Ge(001), and has no native oxide, interlayer or hydrogen. No fixed charge is added. The insulator has just enough extra anions to take the electrons of the faces' cut bonds. The insulator was melted and quenched between the faces by the learned potential PET-MAD, with every mass set to 25 u, under restraints that keep the channel whole, its back bonds free of anions, the anions apart and the film unpolarised. Then r²SCAN relaxed it for up to about eight steps at one k-point, with the channel's inner planes held, and lined up the two sides by the potentials at their atoms. The insulator's edges are medians over 6 cells of the glass alone, which PET-MAD quenched and r²SCAN relaxed. They are from PBE0 with 1/ε∞ of exact exchange, in one snapshot of PET-MAD's zero-point and 300 K vibrations. The channel's edges are HSE06's at r²SCAN's lattice, with the valence edge raised as spin–orbit coupling raises r²SCAN's. The code is our DFT code, but for the channel's lattice and spin–orbit shift and the glass's ε∞, which are VASP's. VASP is version 6.6.1, in our patched build r9 for the channel, and our patched build r10 for the permittivity. Stacks and cells of the glass are tested by their structures, with limits of our own, and those that fail are left out of the means. A stack fails if no chain of bonds leads through its insulator, if it holds a molecule of N₂, or if it partly crystallised. A cell of the glass fails for either of the last two reasons, and also counts as partly crystallised if neighbouring cations' bond-order vectors q₆ overlap by over 0.5 on average. One with a bond between two anions is also run in r²SCAN on 2×2×2 k-points, and fails unless it has a gap of at least 0.5 eV there. Any that fail several tests are counted under only one. The method's own check against measurements was made without these tests. PET-MAD gives forces in two ways, as the gradient of its energy and by a quicker direct prediction, which needn't agree with it. The glass alone was quenched with the gradient. The stacks, and the glasses in the method's own check against measurements, were quenched with the direct forces. On average, the middles of the stacks' films are 90% as dense as the glass. In 3 of the 10 stacks that count, the potential bends inside the channel as if that had lost electrons to the film. The optical permittivity is from r²SCAN in VASP.", "check_against_measurements": {"summary": "This method failed its check, against internal photoemission from one group on 12 channels and photoemission from seven groups on silicon. Between channels, a change in the insulator's conduction edge over the channel's valence edge was 0.68 eV off (root mean square), where 0.5 was allowed and predicting no change gives 0.70. A change of insulator was 0.69 eV off for electrons, against 0.64, and 0.87 for holes, against 0.92. Without silica, both were about twice as far off as predicting no change. Against internal photoemission, the conduction edges of insulators other than silica lay 0.5 eV too low on silicon, on average, and 0.5 eV too high on germanium. Barriers for holes were 0.7 eV too high on average, and Al₂O₃'s and HfO₂'s on silicon 0.9 to 2.3 eV too high. Nine of the alloy channels weren't compared, SiGe among them. The channel's gap, which the barrier for electrons subtracts, is unchecked, as are the density, the permittivity and the bonds.", "properties": {}}, "caveats": ["The potential feels no long-range field, and it sets where the ions near the interface end up, and so the interface's dipole. Melting eight pairs again in r²SCAN moved their mean barriers by up to 0.7 eV, and the standard errors leave that out.", "A stack has a gap if r²SCAN gives it over 0.3 eV at its one k-point. The others are averaged in, and the mean is unsound if they are the majority.", "By our own rule, a cell is partly crystallised if its cations' strongest Bragg peak is over half a perfect crystal's. Glassy ones have 0.15 to 0.4 of it, and some lie between.", "The hybrid's gaps of these glasses can miss those of real films by about 2 eV either way. Silica's is 9.9 eV against a measured 8.9 (Afanas'ev and Stesmans, 2000)."], "percent_of_stacks_with_a_gap": 80.0, "channel_gap_ev": 0.618, "values": {"electron_barrier_ev": null, "hole_barrier_ev": null, "insulator_gap_ev": 6.316, "density_g_cm3": 3.435, "optical_permittivity": 3.733}, "standard_errors_of_sampling": {"electron_barrier_ev": null, "hole_barrier_ev": null, "insulator_gap_ev": 0.137, "density_g_cm3": 0.046, "optical_permittivity": 0.043}, "standard_deviation_between_stacks_ev": null, "with_the_glass_edges_from": {"r2scan": {"electron_barrier_ev": null, "hole_barrier_ev": null}, "hse06": {"electron_barrier_ev": null, "hole_barrier_ev": null}, "dielectric_dependent_pbe0_at_rest": {"electron_barrier_ev": null, "hole_barrier_ev": null}}, "tests_of_the_structures": {"stacks": {"calculated": 10, "passed": 10}, "cells_of_the_glass": {"calculated": 6, "passed": 6}}, "definitions": "The barrier for holes is the channel's valence edge less the insulator's, and that for electrons is the insulator's conduction edge less the channel's. By our own rule, the glass's valence edge passes over one filled level for every 20 anions, which in oxides usually puts it 0.2 to 0.7 eV under the highest, and with nitrogen can put it further. Its conduction edge passes over up to as many empty levels that are spread over fewer than ten atoms.", "notes_on_the_results": {"why_null": "Values of electron_barrier_ev, hole_barrier_ev and standard_deviation_between_stacks_ev that aren't known to be sound are left out."}, "run_times": ["r²SCAN and HSE06 on the channel's crystal in our DFT code (8 atoms): 44 s on 16 vCPUs (Intel Xeon).", "melt and quench of the insulator on the channel with PET-MAD, 10 runs (234 atoms): 721 to 1,499 s each on 16 vCPUs (AMD EPYC, Intel Xeon).", "r²SCAN relaxation of the stack in our DFT code, 10 runs (234 atoms): 256 to 533 s each on 16 vCPUs (AMD EPYC, Intel Xeon).", "melt, quench and vibrations of the glass with PET-MAD, on its energy's gradient, 6 runs (104 atoms): 3,682 to 3,884 s each on 4 vCPUs (AMD EPYC).", "r²SCAN relaxation of the glass in our DFT code, 6 runs (104 atoms): 75 to 709 s each on 16 vCPUs (AMD EPYC, Intel Xeon).", "levels of the glass in our DFT code, once with HSE06 and twice with dielectric-dependent PBE0, 6 runs (104 atoms): 273 to 577 s each on 16 vCPUs (AMD EPYC, Intel Xeon)."]}